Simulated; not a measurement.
{"formula": "Tl2BiP2S7", "space_group": "C2/c", "property": "electric field gradients and quadrupole couplings", "method": {"name": "r²SCAN+rVV10", "program": "dft", "known_error": "In our tests on 74 crystals, 83 quadrupole couplings of various elements lay typically 10% from the measured ones, and within 25% four times in five, though small ones can be far off."}, "notes": ["The gradients are for atoms at rest. Vzz is the tensor's principal value of largest size. A coupling is the size of eQVzz/h, for the isotope's tabulated quadrupole moment Q (Stone, IAEA, INDC(NDS)-0833, 2021, and for Bi arXiv:2503.19488). A site's number counts its element's sites in the structure's order. The gradients are calculated with harder PAW data than usual, which can change the gradients at elements other than Bi by about a tenth.", "Spin–orbit coupling is left out, which can move the gradients at and beside Tl and Bi. In our tests it moved some heavy elements' by next to nothing, and Bi's in Bi₂Se₃ by over half.", "The remaining notes are on the crystal's structure and ground state.", "Without spin–orbit coupling, the gap in r²SCAN+rVV10 of a compound of Pb, Bi or Po can be far wider than the real one, as it is in PbTe and Bi₂Te₃.", "With spin–orbit coupling a gap in r²SCAN+rVV10 is usually too narrow, so it needn't be nearer the real one than the gap without."], "caution": "Some of these results are doubtful; see the notes after them.", "structure": {"cell": {"a": 23.042, "b": 6.69, "c": 18.422, "beta": 121.01}, "sites": [["Tl", "8f", 0.0095, 0.0288, 0.3831], ["Tl", "8f", 0.1799, 0.4966, 0.5258], ["Bi", "8f", 0.1616, 0.4525, 0.7452], ["P", "8f", 0.049, 0.4773, 0.811], ["P", "8f", 0.163, 0.0065, 0.1351], ["S", "8f", 0.0256, 0.48, 0.9006], ["S", "8f", 0.098, 0.2237, 0.8095], ["S", "8f", 0.0986, 0.2301, 0.5842], ["S", "8f", 0.1013, 0.2804, 0.308], ["S", "8f", 0.1051, 0.257, 0.1005], ["S", "8f", 0.218, 0.032, 0.765], ["S", "8f", 0.2288, 0.0124, 0.0911]], "relaxed_in": "r²SCAN+rVV10", "starting_structure": "a measured one from the Crystallography Open Database"}, "values": {"sites": {"Tl1": {"Vzz_1e21_V_per_m2": 8.54, "asymmetry": 0.74}, "Tl2": {"Vzz_1e21_V_per_m2": -10.2, "asymmetry": 0.09}, "Bi": {"Vzz_1e21_V_per_m2": -11.2, "asymmetry": 0.45, "Vzz_axis": "at 38° to its shortest bond (to S)", "isotope": "209Bi", "quadrupole_coupling_size_MHz": 114, "highest_NQR_line_MHz": 18.8}, "P1": {"Vzz_1e21_V_per_m2": 1.49, "asymmetry": 0.84}, "P2": {"Vzz_1e21_V_per_m2": 1.08, "asymmetry": 0.69}, "S1": {"Vzz_1e21_V_per_m2": 16.1, "asymmetry": 0.15, "isotope": "33S", "quadrupole_coupling_size_MHz": 27.0, "highest_NQR_line_MHz": 13.6}, "S2": {"Vzz_1e21_V_per_m2": 14.8, "asymmetry": 0.62, "isotope": "33S", "quadrupole_coupling_size_MHz": 24.8, "highest_NQR_line_MHz": 13.2}, "S3": {"Vzz_1e21_V_per_m2": 15.8, "asymmetry": 0.33, "isotope": "33S", "quadrupole_coupling_size_MHz": 26.5, "highest_NQR_line_MHz": 13.5}, "S4": {"Vzz_1e21_V_per_m2": 15.1, "asymmetry": 0.55, "isotope": "33S", "quadrupole_coupling_size_MHz": 25.4, "highest_NQR_line_MHz": 13.3}, "S5": {"Vzz_1e21_V_per_m2": 16.7, "asymmetry": 0.19, "isotope": "33S", "quadrupole_coupling_size_MHz": 28.0, "highest_NQR_line_MHz": 14.1}, "S6": {"Vzz_1e21_V_per_m2": 15.9, "asymmetry": 0.45, "isotope": "33S", "quadrupole_coupling_size_MHz": 26.6, "highest_NQR_line_MHz": 13.8}, "S7": {"Vzz_1e21_V_per_m2": 15.8, "asymmetry": 0.67, "isotope": "33S", "quadrupole_coupling_size_MHz": 26.4, "highest_NQR_line_MHz": 14.2}}}, "ground_state": {"method": "r²SCAN+rVV10", "program": "dft", "energy_above_hull_meV_per_atom": 0, "magnetic_order": "none"}, "notes_on_the_results": {"notes": ["By Löwdin's projections, Bi's p orbital along the axis of Vzz holds 0.71 electrons, and the two across it 0.68 each on average. These counts move charge from anions to cations, so they compare only between sites with like neighbours, and to about 0.03 electron. In our tests an imbalance of under 0.2 electron followed the gradient poorly.", "Where the asymmetry is near 1, Vzz's sign and axis say little.", "The remaining notes are on the crystal's structure and ground state.", "The ground state's band edges weren't searched for again with spin–orbit coupling, so its gap with that may be too wide."]}, "run_times": {"this_property": ["r²SCAN+rVV10 single point with electric field gradients (48 atoms, 36 k-points, 800 eV cutoff): 2.0 min on 16 vCPUs (AMD EPYC).", "r²SCAN+rVV10 single point (48 atoms, 36 k-points): 67 s on 16 vCPUs (AMD EPYC).", "Together these used 50 vCPU-minutes."]}}